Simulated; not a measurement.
{"material": "TiN on H-terminated diamond(110)", "family": "contacts to diamond", "design": {"semiconductor": "diamond", "face": "(110)", "contact": "TiN", "termination": "H"}, "name": "TiN on H-terminated diamond(110)", "semiconductor": "diamond", "semiconductor_face": "(110)", "contact": "TiN", "contact_structure": "rock salt", "contact_space_group": "Fm-3m", "spin": "none, so any magnetic order is left out", "terminating_element": "H", "segregated_element": null, "method": "Periodic cells of alternating semiconductor and contact, each with two interfaces and its own orientation of the contact, which takes the strain. The learned potential PET-MAD chose each cell's endings and arrangement. Our DFT code then relaxed all but the semiconductor's middle in r²SCAN (PAW, 480 eV). A barrier joins r²SCAN's Fermi level to the bulk's HSE06 band edges through the electrostatic potential in that middle, with spin–orbit coupling in the valence edge. It and the interface energy are means of the cell's two interfaces. The interface energy is against the bulk semiconductor and the strained contact, whose strain energy is the learned potential's, at the chemical potentials given, which are in the middle of any range that is left free, and against the pure element for any added atoms. That with no reservoir has each cell at the potentials that favour it least, of those that the two crystals allow. A relaxation has settled once its forces are under 0.12 eV/Å and the next step promises under 0.03 eV, or once they are under 0.35 eV/Å and two steps have gained under 0.03 eV.", "check_against_measurements": {"summary": "This method failed its comparison with measurements on such contacts. Against published hole barriers of 38 contacts on bare or terminated diamond, it was 0.62 eV off (root mean square), and 0.31 eV too high on average. The difference between two contacts or terminations was 0.66 eV off, which ties with the 0.67 eV of predicting none. Compounds and interface energies are unchecked. That comparison came before terminated faces were made to keep their order, and a rerun of most of those cases was no better. The calculated gap is 5.30 eV, against a measured 5.47 (as quoted by Baumann and Nemanich, Journal of Applied Physics 83, 2072, 1998). So these values are this method's, and aren't known to be a real contact's.", "properties": {}}, "notes": ["every interface is clean and at 0 K; the search lets the outer 3 to 4 Å of each crystal mix, which for a reactive metal can take up most or all of the contact, as that may be only 11 Å thick", "the search is short and can miss the lowest arrangement, and the barriers have no image lowering or band bending", "the k-mesh is shifted to leave out the zone's centre, so states at a band's very edge aren't sampled; a negative barrier means that the Fermi level lies in the band, and its size is rough", "VASP supplied the band edges' small steps from the k-mesh to the true extrema, and the spin–orbit shift", "each face has one terminating atom for each of its outer atoms, and the search favoured arrangements that keep that layer on it under the contact"], "caution": "Some of these results are doubtful; see the notes after them.", "electron_barrier_eV": 4.44, "hole_barrier_eV": 0.86, "hse06_band_gap_eV": 5.3, "interface_energy_J_per_m2": 0.64, "interface_energy_with_no_reservoir_J_per_m2": 0.64, "values_are": "means over the cells", "cells_without_a_result": 0, "barrier_standard_error_eV": 0.1, "barrier_standard_error_is": "from the 0.14 eV by which such a contact's cells usually scatter", "chemical_potentials_against_the_elements_eV": {"C": 0.0, "Ti": -1.95, "N": -1.95}, "cells": [{"contact_face": "(100)", "contact_strains_percent": [3.0, -2.9], "area_angstrom2": 53.8, "formula": "C180H24N42Ti42", "electron_barrier_eV": 4.38, "hole_barrier_eV": 0.92, "interface_energy_J_per_m2": 0.68, "k_mesh": [4, 4, 1], "largest_force_eV_per_angstrom": 0.209, "relaxation_settled": false, "thickest_mixed_layer_angstrom": 0.0, "contact_atoms": 84, "contact_atoms_over_3.6_angstrom_from_the_semiconductors": 82, "structure_from_the_learned_potential": {"lattice_angstrom": [[5.035, 3.561, 0.0], [-5.035, 7.121, 0.0], [-0.913, 2.883, 39.193]], "species": ["N", "N", "N", "N", "N", "N", "Ti", "Ti", "Ti", "Ti", "Ti", "Ti", "Ti", "Ti", "Ti", "Ti", "Ti", "Ti", "N", "N", "N", "N", "N", "N", "H", "H", "H", "H", "H", "H", "H", "H", "H", "H", "H", "H", "C", "C", "C", "C", "C", "C", "C", "C", "C", "C", "C", "C", "C", "C", "C", "C", "C", "C", "C", "C", "C", "C", "C", "C", "C", "C", "C", "C", "C", "C", "C", "C", "C", "C", "C", "C", "C", "C", "C", "C", "C", "C", "C", "C", "C", "C", "C", "C", "C", "C", "C", "C", "C", "C", "C", "C", "C", "C", "C", "C", "C", "C", "C", "C", "C", "C", "C", "C", "C", "C", "C", "C", "C", "C", "C", "C", "C", "C", "C", "C", "C", "C", "C", "C", "C", "C", "C", "C", "C", "C", "C", "C", "C", "C", "C", "C", "C", "C", "C", "C", "C", "C", "C", "C", "C", "C", "C", "C", "C", "C", "C", "C", "C", "C", "C", "C", "C", "C", "C", "C", "C", "C", "C", "C", "C", "C", "C", "C", "C", "C", "C", "C", "C", "C", "C", "C", "C", "C", "C", "C", "C", "C", "C", "C", "C", "C", "C", "C", "C", "C", "C", "C", "C", "C", "C", "C", "C", "C", "C", "C", "C", "C", "C", "C", "C", "C", "C", "C", "C", "C", "C", "C", "C", "C", "C", "C", "C", "C", "C", "C", "H", "H", "H", "H", "H", "H", "H", "H", "H", "H", "H", "H", "N", "N", "N", "N", "N", "N", "Ti", "Ti", "Ti", "Ti", "Ti", "Ti", "Ti", "Ti", "Ti", "Ti", "Ti", "Ti", "N", "N", "N", "N", "N", "N", "N", "N", "N", "N", "N", "N", "Ti", "Ti", "Ti", "Ti", "Ti", "Ti", "N", "N", "N", "N", "N", "N", "Ti", "Ti", "Ti", "Ti", "Ti", "Ti", "N", "N", "N", "N", "N", "N", "Ti", "Ti", "Ti", "Ti", "Ti", "Ti"], "cartesian_positions_angstrom": [[1.92, 4.012, -15.968], [-2.276, 4.605, -15.967], [-3.954, 6.979, -15.967], [0.242, 6.386, -15.966], [-0.597, 2.232, -15.968], [-1.437, 8.759, -15.967], [1.499, 1.935, -15.99], [2.339, 6.09, -15.99], [-1.857, 6.683, -15.989], [0.66, 8.463, -15.989], [-0.179, 4.31, -15.989], [4.018, 3.716, -15.989], [1.92, 4.011, -13.984], [-2.276, 4.605, -13.983], [-3.954, 6.978, -13.983], [0.242, 6.385, -13.982], [-1.437, 8.759, -13.982], [-0.598, 2.231, -13.983], [1.502, 1.938, -13.807], [2.341, 6.091, -13.807], [-0.176, 4.311, -13.806], [4.019, 3.718, -13.806], [-1.855, 6.685, -13.803], [0.662, 8.466, -13.803], [-0.006, 3.252, -10.316], [1.254, 1.204, -10.318], [-0.013, 10.373, -10.319], [2.506, 6.81, -10.322], [-2.523, 6.806, -10.319], [-1.26, 4.763, -10.322], [3.767, 4.765, -10.319], [1.248, 4.767, -10.322], [2.508, 3.252, -10.315], [1.243, 8.322, -10.314], [-0.011, 6.819, -10.314], [-1.268, 8.319, -10.317], [-0.009, 2.651, -9.403], [2.507, 2.652, -9.403], [2.507, 6.214, -9.407], [-1.268, 5.359, -9.407], [-1.269, 1.8, -9.403], [1.249, 5.362, -9.406], [1.25, 1.8, -9.403], [-2.526, 6.212, -9.403], [-0.013, 9.774, -9.405], [-3.789, 5.362, -9.402], [-1.271, 8.919, -9.404], [-0.011, 6.213, -9.405], [-2.529, 7.125, -8.176], [-0.011, 3.563, -8.174], [-3.787, 8.009, -8.175], [-5.043, 7.124, -8.174], [3.77, 4.446, -8.176], [1.249, 4.447, -8.178], [-2.528, 3.56, -8.175], [2.51, 3.565, -8.175], [-1.268, 8.007, -8.176], [-1.271, 4.447, -8.177], [1.25, 8.007, -8.174], [-0.009, 7.124, -8.175], [1.252, 1.78, -6.917], [-0.008, 2.668, -6.917], [1.248, 5.338, -6.918], [-0.007, 9.792, -6.917], [-2.524, 6.232, -6.917], [-3.782, 5.341, -6.916], [2.507, 6.228, -6.915], [-1.266, 8.901, -6.918], [-1.268, 1.778, -6.918], [2.511, 2.671, -6.917], [-1.266, 5.337, -6.916], [-0.01, 6.231, -6.917], [1.254, 4.45, -5.661], [-2.522, 7.122, -5.66], [-0.006, 3.562, -5.663], [-3.782, 8.011, -5.659], [1.253, 8.008, -5.662], [-0.006, 7.121, -5.659], [-2.525, 3.561, -5.661], [2.512, 3.561, -5.661], [-1.266, 4.448, -5.659], [3.771, 4.449, -5.661], [-5.041, 7.12, -5.658], [-1.263, 8.011, -5.662], [-2.523, 6.232, -4.403], [-0.003, 6.229, -4.404], [-3.781, 5.34, -4.406], [-0.004, 9.79, -4.403], [-0.002, 2.672, -4.406], [1.257, 5.341, -4.404], [2.516, 6.231, -4.405], [-1.264, 5.341, -4.404], [-1.26, 1.78, -4.404], [-1.263, 8.901, -4.405], [1.255, 1.781, -4.402], [2.514, 2.671, -4.404], [-2.518, 7.121, -3.147], [1.259, 8.011, -3.147], [2.518, 3.561, -3.147], [-3.777, 8.011, -3.147], [0.0, 3.561, -3.147], [3.777, 4.451, -3.147], [0.0, 7.121, -3.147], [-1.259, 4.451, -3.147], [0.0, 0.0, -3.147], [-1.259, 8.011, -3.147], [-2.518, 3.561, -3.147], [1.259, 4.451, -3.147], [-1.259, 8.902, -1.888], [-2.518, 6.231, -1.888], [3.777, 5.341, -1.888], [2.518, 2.67, -1.888], [1.259, 5.341, -1.888], [0.0, 2.67, -1.888], [-3.777, 5.341, -1.888], [0.0, 6.231, -1.888], [1.259, 1.78, -1.888], [0.0, 9.792, -1.888], [-1.259, 5.341, -1.888], [2.518, 6.231, -1.888], [0.0, 0.0, -0.629], [-1.259, 8.011, -0.629], [0.0, 3.561, -0.629], [3.777, 4.451, -0.629], [-2.518, 3.561, -0.629], [1.259, 4.451, -0.629], [-2.518, 7.121, -0.629], [1.259, 8.011, -0.629], [2.518, 3.561, -0.629], [1.259, 0.89, -0.629], [0.0, 7.121, -0.629], [-1.259, 4.451, -0.629], [1.259, 1.78, 0.629], [0.0, 9.792, 0.629], [1.259, 5.341, 0.629], [0.0, 2.67, 0.629], [-1.259, 5.341, 0.629], [2.518, 6.231, 0.629], [-1.259, 8.902, 0.629], [-2.518, 6.231, 0.629], [-1.259, 1.78, 0.629], [2.518, 2.67, 0.629], [-3.777, 5.341, 0.629], [0.0, 6.231, 0.629], [2.518, 3.561, 1.888], [1.259, 0.89, 1.888], [-2.518, 3.561, 1.888], [1.259, 4.451, 1.888], [0.0, 7.121, 1.888], [-1.259, 4.451, 1.888], [0.0, 0.0, 1.888], [-1.259, 8.011, 1.888], [0.0, 3.561, 1.888], [3.777, 4.451, 1.888], [-2.518, 7.121, 1.888], [1.259, 8.011, 1.888], [-1.259, 1.78, 3.147], [2.518, 2.67, 3.147], [-1.259, 5.341, 3.147], [2.518, 6.231, 3.147], [-3.777, 5.341, 3.147], [0.0, 6.231, 3.147], [1.259, 1.78, 3.147], [0.0, 9.792, 3.147], [1.259, 5.341, 3.147], [0.0, 2.67, 3.147], [-1.259, 8.902, 3.147], [-2.518, 6.231, 3.147], [-1.257, 4.45, 4.403], [-2.516, 3.56, 4.405], [2.517, 3.561, 4.404], [0.002, -0.001, 4.404], [-1.259, 8.012, 4.404], [0.001, 3.56, 4.406], [0.001, 7.123, 4.404], [-3.774, 8.011, 4.404], [3.777, 4.448, 4.403], [1.261, 8.012, 4.404], [1.259, 4.452, 4.405], [-2.516, 7.12, 4.406], [0.002, 6.236, 5.663], [-1.255, 5.34, 5.661], [0.002, 9.792, 5.662], [-3.773, 5.341, 5.661], [-0.0, 2.671, 5.664], [2.519, 2.671, 5.66], [-2.514, 6.232, 5.665], [3.778, 5.338, 5.661], [-1.258, 8.901, 5.662], [2.519, 6.231, 5.663], [1.259, 5.342, 5.661], [1.26, 1.781, 5.66], [1.265, 8.012, 6.921], [-1.258, 4.449, 6.921], [-3.778, 8.011, 6.919], [2.52, 3.562, 6.921], [-2.516, 3.563, 6.921], [0.001, 3.565, 6.921], [3.778, 4.447, 6.921], [0.006, 7.127, 6.924], [-1.256, 8.008, 6.921], [-2.518, 7.127, 6.922], [1.262, 4.446, 6.917], [5.037, 3.562, 6.923], [-1.252, 5.355, 8.155], [-3.775, 5.358, 8.155], [0.001, 2.65, 8.146], [1.262, 1.799, 8.15], [-2.512, 6.21, 8.149], [2.522, 2.651, 8.152], [0.004, 6.215, 8.153], [-1.257, 8.916, 8.154], [0.001, 9.772, 8.153], [-1.258, 1.797, 8.152], [1.262, 5.358, 8.147], [2.521, 6.214, 8.151], [-0.0, 3.249, 9.06], [-1.252, 4.754, 9.067], [1.259, 8.321, 9.07], [-2.508, 6.805, 9.065], [0.006, 10.366, 9.07], [2.52, 3.251, 9.064], [1.263, 1.198, 9.063], [-1.261, 8.318, 9.069], [0.006, 6.814, 9.067], [2.519, 6.813, 9.065], [3.78, 4.761, 9.067], [1.264, 4.759, 9.06], [-1.094, 7.188, 12.567], [0.585, 4.815, 12.564], [-0.254, 0.661, 12.568], [-1.932, 3.034, 12.564], [2.264, 2.441, 12.567], [-3.611, 5.409, 12.567], [-0.675, 9.263, 12.745], [0.164, 2.735, 12.745], [-1.514, 5.109, 12.745], [1.004, 6.889, 12.744], [-3.193, 7.482, 12.746], [2.682, 4.516, 12.745], [-1.096, 7.186, 14.748], [-0.257, 0.659, 14.748], [0.582, 4.813, 14.748], [-1.935, 3.032, 14.748], [2.261, 2.439, 14.749], [-3.614, 5.406, 14.749], [-1.515, 5.109, 14.727], [-0.675, 9.264, 14.728], [0.164, 2.736, 14.727], [-3.193, 7.483, 14.728], [1.004, 6.89, 14.727], [2.681, 4.516, 14.728], [0.585, 4.814, 16.87], [2.264, 2.441, 16.871], [-1.093, 7.188, 16.87], [-1.933, 3.034, 16.87], [-0.254, 0.66, 16.871], [-3.611, 5.408, 16.871], [2.681, 4.518, 16.834], [-0.676, 9.266, 16.834], [1.003, 6.892, 16.834], [0.164, 2.738, 16.834], [-3.193, 7.485, 16.834], [-1.515, 5.112, 16.834], [0.166, 2.739, 18.977], [-3.19, 7.486, 18.977], [-1.512, 5.112, 18.977], [2.684, 4.519, 18.977], [-0.673, 9.266, 18.977], [1.006, 6.893, 18.976], [2.263, 2.442, 18.978], [-1.094, 7.19, 18.978], [0.584, 4.816, 18.978], [-0.255, 0.662, 18.978], [-3.612, 5.409, 18.978], [-1.933, 3.036, 18.978], [-0.253, 0.663, 21.083], [-3.61, 5.41, 21.083], [-1.931, 3.037, 21.083], [2.265, 2.443, 21.083], [-1.092, 7.191, 21.083], [0.587, 4.817, 21.083], [-3.192, 7.488, 21.122], [-1.513, 5.114, 21.122], [0.165, 2.74, 21.122], [-0.674, 9.268, 21.123], [1.005, 6.894, 21.122], [2.683, 4.521, 21.123]]}, "structure_relaxed_in_r2scan": {"lattice_angstrom": [[5.035, 3.561, 0.0], [-5.035, 7.121, 0.0], [-0.907, 2.874, 37.737]], "species": ["N", "N", "N", "N", "N", "N", "Ti", "Ti", "Ti", "Ti", "Ti", "Ti", "Ti", "Ti", "Ti", "Ti", "Ti", "Ti", "N", "N", "N", "N", "N", "N", "H", "H", "H", "H", "H", "H", "H", "H", "H", "H", "H", "H", "C", "C", "C", "C", "C", "C", "C", "C", "C", "C", "C", "C", "C", "C", "C", "C", "C", "C", "C", "C", "C", "C", "C", "C", "C", "C", "C", "C", "C", "C", "C", "C", "C", "C", "C", "C", "C", "C", "C", "C", "C", "C", "C", "C", "C", "C", "C", "C", "C", "C", "C", "C", "C", "C", "C", "C", "C", "C", "C", "C", "C", "C", "C", "C", "C", "C", "C", "C", "C", "C", "C", "C", "C", "C", "C", "C", "C", "C", "C", "C", "C", "C", "C", "C", "C", "C", "C", "C", "C", "C", "C", "C", "C", "C", "C", "C", "C", "C", "C", "C", "C", "C", "C", "C", "C", "C", "C", "C", "C", "C", "C", "C", "C", "C", "C", "C", "C", "C", "C", "C", "C", "C", "C", "C", "C", "C", "C", "C", "C", "C", "C", "C", "C", "C", "C", "C", "C", "C", "C", "C", "C", "C", "C", "C", "C", "C", "C", "C", "C", "C", "C", "C", "C", "C", "C", "C", "C", "C", "C", "C", "C", "C", "C", "C", "C", "C", "C", "C", "C", "C", "C", "C", "C", "C", "C", "C", "C", "C", "C", "C", "H", "H", "H", "H", "H", "H", "H", "H", "H", "H", "H", "H", "N", "N", "N", "N", "N", "N", "Ti", "Ti", "Ti", "Ti", "Ti", "Ti", "Ti", "Ti", "Ti", "Ti", "Ti", "Ti", "N", "N", "N", "N", "N", "N", "N", "N", "N", "N", "N", "N", "Ti", "Ti", "Ti", "Ti", "Ti", "Ti", "N", "N", "N", "N", "N", "N", "Ti", "Ti", "Ti", "Ti", "Ti", "Ti", "N", "N", "N", "N", "N", "N", "Ti", "Ti", "Ti", "Ti", "Ti", "Ti"], "cartesian_positions_angstrom": [[1.914, 4.015, -15.09], [-2.282, 4.609, -15.09], [-3.96, 6.982, -15.09], [0.236, 6.389, -15.089], [-0.604, 2.235, -15.089], [-1.443, 8.763, -15.089], [1.494, 1.938, -15.135], [2.334, 6.093, -15.135], [-1.862, 6.686, -15.135], [0.655, 8.466, -15.135], [-0.184, 4.312, -15.135], [4.012, 3.719, -15.135], [1.914, 4.016, -13.108], [-2.282, 4.61, -13.109], [-3.961, 6.982, -13.108], [0.235, 6.389, -13.105], [-1.443, 8.763, -13.105], [-0.604, 2.235, -13.107], [1.495, 1.939, -12.947], [2.334, 6.092, -12.946], [-0.183, 4.313, -12.944], [4.013, 3.719, -12.943], [-1.862, 6.686, -12.944], [0.656, 8.467, -12.944], [0.009, 3.252, -10.329], [1.27, 1.21, -10.33], [-0.003, 10.365, -10.33], [2.519, 6.805, -10.328], [-2.51, 6.806, -10.326], [-1.257, 4.757, -10.326], [3.777, 4.764, -10.328], [1.263, 4.76, -10.329], [2.52, 3.243, -10.327], [1.26, 8.326, -10.324], [0.008, 6.813, -10.33], [-1.252, 8.322, -10.333], [0.004, 2.654, -9.412], [2.519, 2.651, -9.407], [2.519, 6.216, -9.41], [-1.257, 5.356, -9.41], [-1.257, 1.802, -9.412], [1.264, 5.358, -9.412], [1.261, 1.797, -9.41], [-2.514, 6.213, -9.409], [0.008, 9.772, -9.411], [-3.77, 5.358, -9.407], [-1.255, 8.924, -9.414], [0.004, 6.21, -9.411], [-2.511, 7.122, -8.18], [0.005, 3.564, -8.182], [-3.772, 8.008, -8.18], [-5.034, 7.121, -8.179], [3.78, 4.452, -8.181], [1.262, 4.448, -8.182], [-2.512, 3.562, -8.179], [2.521, 3.565, -8.179], [-1.254, 8.01, -8.183], [-1.254, 4.446, -8.18], [1.267, 8.009, -8.179], [0.006, 7.125, -8.182], [1.261, 1.778, -6.92], [0.005, 2.674, -6.922], [1.262, 5.339, -6.921], [0.004, 9.79, -6.918], [-2.515, 6.232, -6.918], [-3.774, 5.338, -6.917], [2.522, 6.232, -6.919], [-1.257, 8.901, -6.921], [-1.253, 1.779, -6.917], [2.52, 2.672, -6.92], [-1.257, 5.339, -6.92], [0.002, 6.232, -6.92], [1.262, 4.452, -5.662], [-2.517, 7.123, -5.662], [0.003, 3.561, -5.663], [-3.774, 8.014, -5.662], [1.261, 8.011, -5.659], [0.001, 7.12, -5.661], [-2.515, 3.559, -5.66], [2.52, 3.56, -5.662], [-1.256, 4.452, -5.66], [3.78, 4.45, -5.66], [-5.032, 7.12, -5.663], [-1.256, 8.012, -5.664], [-2.515, 6.233, -4.406], [0.003, 6.231, -4.404], [-3.773, 5.342, -4.403], [0.002, 9.792, -4.404], [0.0, 2.672, -4.405], [1.261, 5.34, -4.403], [2.52, 6.23, -4.403], [-1.257, 5.342, -4.402], [-1.257, 1.779, -4.405], [-1.257, 8.9, -4.405], [1.259, 1.78, -4.404], [2.519, 2.67, -4.405], [-2.518, 7.121, -3.147], [1.259, 8.011, -3.147], [2.518, 3.561, -3.147], [-3.777, 8.011, -3.147], [0.0, 3.561, -3.147], [3.777, 4.451, -3.147], [0.0, 7.121, -3.147], [-1.259, 4.451, -3.147], [0.0, 0.0, -3.147], [-1.259, 8.011, -3.147], [-2.518, 3.561, -3.147], [1.259, 4.451, -3.147], [-1.259, 8.902, -1.888], [-2.518, 6.231, -1.888], [3.777, 5.341, -1.888], [2.518, 2.67, -1.888], [1.259, 5.341, -1.888], [0.0, 2.67, -1.888], [-3.777, 5.341, -1.888], [0.0, 6.231, -1.888], [1.259, 1.78, -1.888], [0.0, 9.792, -1.888], [-1.259, 5.341, -1.888], [2.518, 6.231, -1.888], [0.0, 0.0, -0.629], [-1.259, 8.011, -0.629], [0.0, 3.561, -0.629], [3.777, 4.451, -0.629], [-2.518, 3.561, -0.629], [1.259, 4.451, -0.629], [-2.518, 7.121, -0.629], [1.259, 8.011, -0.629], [2.518, 3.561, -0.629], [1.259, 0.89, -0.629], [0.0, 7.121, -0.629], [-1.259, 4.451, -0.629], [1.259, 1.78, 0.629], [0.0, 9.792, 0.629], [1.259, 5.341, 0.629], [0.0, 2.67, 0.629], [-1.259, 5.341, 0.629], [2.518, 6.231, 0.629], [-1.259, 8.902, 0.629], [-2.518, 6.231, 0.629], [-1.259, 1.78, 0.629], [2.518, 2.67, 0.629], [-3.777, 5.341, 0.629], [0.0, 6.231, 0.629], [2.518, 3.561, 1.888], [1.259, 0.89, 1.888], [-2.518, 3.561, 1.888], [1.259, 4.451, 1.888], [0.0, 7.121, 1.888], [-1.259, 4.451, 1.888], [0.0, 0.0, 1.888], [-1.259, 8.011, 1.888], [0.0, 3.561, 1.888], [3.777, 4.451, 1.888], [-2.518, 7.121, 1.888], [1.259, 8.011, 1.888], [-1.259, 1.78, 3.147], [2.518, 2.67, 3.147], [-1.259, 5.341, 3.147], [2.518, 6.231, 3.147], [-3.777, 5.341, 3.147], [0.0, 6.231, 3.147], [1.259, 1.78, 3.147], [0.0, 9.792, 3.147], [1.259, 5.341, 3.147], [0.0, 2.67, 3.147], [-1.259, 8.902, 3.147], [-2.518, 6.231, 3.147], [-1.26, 4.454, 4.409], [-2.518, 3.56, 4.406], [2.515, 3.56, 4.406], [-0.0, -0.0, 4.406], [-1.259, 8.014, 4.409], [-0.003, 3.558, 4.408], [0.001, 7.123, 4.405], [-3.776, 8.013, 4.409], [3.776, 4.452, 4.406], [1.26, 8.014, 4.408], [1.256, 4.452, 4.408], [-2.517, 7.121, 4.407], [0.004, 6.239, 5.668], [-1.254, 5.345, 5.668], [0.004, 9.794, 5.668], [-3.775, 5.337, 5.671], [-0.002, 2.67, 5.667], [2.517, 2.677, 5.669], [-2.517, 6.231, 5.667], [3.774, 5.337, 5.669], [-1.259, 8.906, 5.666], [2.52, 6.235, 5.666], [1.261, 5.342, 5.667], [1.26, 1.782, 5.667], [1.258, 8.012, 6.936], [-1.258, 4.45, 6.926], [-3.776, 8.013, 6.929], [2.52, 3.565, 6.932], [-2.518, 3.566, 6.927], [0.001, 3.563, 6.928], [3.78, 4.449, 6.932], [-0.003, 7.129, 6.93], [-1.261, 8.016, 6.929], [-2.517, 7.128, 6.925], [1.26, 4.449, 6.928], [5.038, 3.564, 6.93], [-1.26, 5.366, 8.154], [-3.772, 5.36, 8.168], [-0.001, 2.65, 8.158], [1.258, 1.8, 8.162], [-2.519, 6.217, 8.157], [2.516, 2.652, 8.161], [0.004, 6.212, 8.156], [-1.258, 8.924, 8.162], [0.004, 9.773, 8.161], [-1.261, 1.798, 8.164], [1.262, 5.36, 8.159], [2.519, 6.215, 8.158], [0.0, 3.247, 9.076], [-1.258, 4.771, 9.073], [1.264, 8.329, 9.086], [-2.518, 6.811, 9.075], [0.005, 10.367, 9.08], [2.515, 3.241, 9.081], [1.256, 1.207, 9.081], [-1.258, 8.331, 9.081], [0.001, 6.807, 9.074], [2.524, 6.807, 9.076], [3.779, 4.762, 9.081], [1.259, 4.766, 9.076], [-1.091, 7.186, 11.982], [0.588, 4.812, 11.982], [-0.252, 0.658, 11.982], [-1.93, 3.032, 11.982], [2.266, 2.438, 11.983], [-3.609, 5.406, 11.983], [-0.672, 9.263, 12.15], [0.168, 2.735, 12.15], [-1.511, 5.109, 12.15], [1.007, 6.889, 12.151], [-3.19, 7.482, 12.151], [2.685, 4.516, 12.151], [-1.092, 7.186, 14.18], [-0.253, 0.658, 14.18], [0.586, 4.812, 14.18], [-1.93, 3.032, 14.181], [2.265, 2.438, 14.18], [-3.61, 5.405, 14.18], [-1.511, 5.109, 14.132], [-0.672, 9.263, 14.133], [0.168, 2.735, 14.132], [-3.19, 7.483, 14.133], [1.007, 6.889, 14.133], [2.685, 4.515, 14.133], [0.587, 4.812, 16.284], [2.266, 2.438, 16.284], [-1.091, 7.186, 16.284], [-1.93, 3.032, 16.284], [-0.252, 0.658, 16.284], [-3.609, 5.406, 16.284], [2.685, 4.516, 16.258], [-0.672, 9.263, 16.258], [1.006, 6.889, 16.258], [0.167, 2.735, 16.258], [-3.19, 7.483, 16.258], [-1.511, 5.109, 16.258], [0.168, 2.736, 18.391], [-3.189, 7.483, 18.391], [-1.511, 5.109, 18.391], [2.686, 4.516, 18.391], [-0.671, 9.264, 18.391], [1.007, 6.89, 18.391], [2.266, 2.439, 18.392], [-1.091, 7.186, 18.392], [0.587, 4.812, 18.392], [-0.252, 0.658, 18.392], [-3.609, 5.406, 18.392], [-1.93, 3.032, 18.392], [-0.252, 0.659, 20.499], [-3.608, 5.406, 20.499], [-1.93, 3.032, 20.499], [2.266, 2.439, 20.499], [-1.091, 7.186, 20.499], [0.588, 4.813, 20.499], [-3.189, 7.483, 20.526], [-1.511, 5.11, 20.526], [0.167, 2.736, 20.526], [-0.672, 9.264, 20.526], [1.007, 6.89, 20.526], [2.686, 4.516, 20.526]]}}, {"contact_face": "(100)", "contact_strains_percent": [3.0, -2.9], "area_angstrom2": 53.8, "formula": "C156H24N42Ti42", "electron_barrier_eV": 4.5, "hole_barrier_eV": 0.79, "interface_energy_J_per_m2": 0.61, "k_mesh": [6, 2, 1], "largest_force_eV_per_angstrom": 0.183, "relaxation_settled": true, "thickest_mixed_layer_angstrom": 0.0, "contact_atoms": 84, "contact_atoms_over_3.6_angstrom_from_the_semiconductors": 84, "structure_from_the_learned_potential": {"lattice_angstrom": [[2.518, 3.561, 0.0], [-10.071, 7.121, 0.0], [1.73, -2.496, 36.859]], "species": ["N", "N", "N", "N", "N", "N", "Ti", "Ti", "Ti", "Ti", "Ti", "Ti", "Ti", "Ti", "Ti", "Ti", "Ti", "Ti", "N", "N", "N", "N", "N", "N", "H", "H", "H", "H", "H", "H", "H", "H", "H", "H", "H", "H", "C", "C", "C", "C", "C", "C", "C", "C", "C", "C", "C", "C", "C", "C", "C", "C", "C", "C", "C", "C", "C", "C", "C", "C", "C", "C", "C", "C", "C", "C", "C", "C", "C", "C", "C", "C", "C", "C", "C", "C", "C", "C", "C", "C", "C", "C", "C", "C", "C", "C", "C", "C", "C", "C", "C", "C", "C", "C", "C", "C", "C", "C", "C", "C", "C", "C", "C", "C", "C", "C", "C", "C", "C", "C", "C", "C", "C", "C", "C", "C", "C", "C", "C", "C", "C", "C", "C", "C", "C", "C", "C", "C", "C", "C", "C", "C", "C", "C", "C", "C", "C", "C", "C", "C", "C", "C", "C", "C", "C", "C", "C", "C", "C", "C", "C", "C", "C", "C", "C", "C", "C", "C", "C", "C", "C", "C", "C", "C", "C", "C", "C", "C", "C", "C", "C", "C", "C", "C", "C", "C", "C", "C", "C", "C", "C", "C", "C", "C", "C", "C", "C", "C", "C", "C", "C", "C", "H", "H", "H", "H", "H", "H", "H", "H", "H", "H", "H", "H", "N", "N", "N", "N", "N", "N", "Ti", "Ti", "Ti", "Ti", "Ti", "Ti", "Ti", "Ti", "Ti", "Ti", "Ti", "Ti", "N", "N", "N", "N", "N", "N", "N", "N", "N", "N", "N", "N", "Ti", "Ti", "Ti", "Ti", "Ti", "Ti", "N", "N", "N", "N", "N", "N", "Ti", "Ti", "Ti", "Ti", "Ti", "Ti", "N", "N", "N", "N", "N", "N", "Ti", "Ti", "Ti", "Ti", "Ti", "Ti"], "cartesian_positions_angstrom": [[-1.627, 6.159, -14.819], [-1.207, 3.192, -14.818], [-4.984, 8.532, -14.818], [-4.564, 5.565, -14.819], [-7.921, 7.939, -14.818], [1.73, 3.785, -14.818], [-2.887, 4.379, -14.843], [-3.308, 7.346, -14.843], [-6.245, 6.753, -14.842], [0.05, 4.972, -14.842], [-6.664, 9.72, -14.841], [0.469, 2.005, -14.841], [-1.628, 6.157, -12.832], [-4.566, 5.563, -12.833], [-1.209, 3.19, -12.831], [-4.986, 8.53, -12.831], [-7.923, 7.937, -12.831], [1.728, 3.783, -12.832], [-2.885, 4.381, -12.647], [-6.241, 6.755, -12.646], [-6.661, 9.722, -12.647], [0.052, 4.974, -12.647], [-3.304, 7.348, -12.646], [0.472, 2.007, -12.647], [-1.261, 5.041, -9.054], [-2.524, 6.534, -9.062], [-3.777, 5.036, -9.059], [-6.295, 5.03, -9.064], [-2.521, 2.982, -9.059], [-1.268, 1.469, -9.068], [-5.043, 6.542, -9.064], [-7.556, 6.543, -9.067], [-0.014, 2.99, -9.069], [-8.821, 8.59, -9.069], [-6.298, 8.585, -9.068], [-7.554, 10.106, -9.068], [1.247, 4.435, -8.151], [-1.267, 4.434, -8.147], [-3.786, 4.432, -8.149], [-5.041, 3.573, -8.149], [-5.045, 7.142, -8.152], [-2.524, 3.584, -8.147], [-3.782, 7.989, -8.151], [-0.012, 3.584, -8.152], [-8.82, 7.992, -8.155], [-7.559, 7.139, -8.152], [-0.011, 0.021, -8.153], [-6.302, 7.992, -8.151], [-2.528, 6.225, -6.918], [-6.306, 5.342, -6.924], [-3.788, 5.345, -6.923], [-1.264, 1.783, -6.92], [-5.048, 6.23, -6.922], [-0.006, 2.67, -6.924], [-7.562, 9.788, -6.924], [1.249, 1.782, -6.924], [-2.524, 2.669, -6.922], [-7.564, 6.227, -6.923], [-6.304, 8.903, -6.922], [-1.266, 5.345, -6.918], [-5.042, 3.557, -5.661], [-5.042, 7.122, -5.662], [-3.782, 4.454, -5.663], [-7.557, 7.115, -5.663], [0.003, 3.556, -5.665], [-6.299, 4.453, -5.664], [-0.006, -0.007, -5.663], [-1.26, 0.89, -5.664], [-8.817, 8.009, -5.667], [-2.521, 3.559, -5.661], [-6.303, 8.015, -5.662], [-1.257, 4.45, -5.659], [-0.005, 2.671, -4.406], [-5.043, 6.23, -4.406], [-2.52, 2.668, -4.404], [-7.56, 6.231, -4.404], [-2.524, 6.232, -4.402], [-6.303, 5.34, -4.406], [-3.781, 5.342, -4.404], [-7.558, 9.789, -4.403], [-1.266, 5.344, -4.401], [-6.299, 8.899, -4.402], [1.253, 1.776, -4.408], [-1.261, 1.777, -4.408], [-7.553, 7.121, -3.147], [-6.294, 8.011, -3.147], [-2.518, 7.121, -3.147], [-3.777, 4.451, -3.147], [-5.036, 7.121, -3.147], [-3.777, 8.011, -3.147], [-2.518, 3.561, -3.147], [-1.259, 4.451, -3.147], [-7.553, 10.682, -3.147], [-8.812, 8.011, -3.147], [0.0, 3.561, -3.147], [-1.259, 0.89, -3.147], [-6.294, 8.902, -1.888], [-7.553, 6.231, -1.888], [-3.777, 5.341, -1.888], [-2.518, 6.231, -1.888], [-6.294, 5.341, -1.888], [-5.036, 6.231, -1.888], [-1.259, 5.341, -1.888], [-2.518, 2.67, -1.888], [-8.812, 8.902, -1.888], [-7.553, 9.792, -1.888], [-1.259, 1.78, -1.888], [0.0, 2.67, -1.888], [-7.553, 7.121, -0.629], [-6.294, 8.011, -0.629], [-2.518, 7.121, -0.629], [-3.777, 4.451, -0.629], [-5.036, 7.121, -0.629], [-3.777, 8.011, -0.629], [-2.518, 3.561, -0.629], [-1.259, 4.451, -0.629], [-7.553, 10.682, -0.629], [-8.812, 8.011, -0.629], [0.0, 3.561, -0.629], [1.259, 4.451, -0.629], [-6.294, 8.902, 0.629], [-7.553, 6.231, 0.629], [-3.777, 5.341, 0.629], [-2.518, 6.231, 0.629], [-6.294, 5.341, 0.629], [-5.036, 6.231, 0.629], [-1.259, 5.341, 0.629], [-2.518, 2.67, 0.629], [-8.812, 8.902, 0.629], [-7.553, 9.792, 0.629], [-1.259, 1.78, 0.629], [0.0, 2.67, 0.629], [-7.553, 7.121, 1.888], [-6.294, 8.011, 1.888], [-2.518, 7.121, 1.888], [-3.777, 4.451, 1.888], [-5.036, 7.121, 1.888], [-3.777, 8.011, 1.888], [-2.518, 3.561, 1.888], [-1.259, 4.451, 1.888], [-7.553, 10.682, 1.888], [-8.812, 8.011, 1.888], [0.0, 3.561, 1.888], [1.259, 4.451, 1.888], [-6.294, 8.902, 3.147], [-7.553, 6.231, 3.147], [-3.777, 5.341, 3.147], [-2.518, 6.231, 3.147], [-6.294, 5.341, 3.147], [-5.036, 6.231, 3.147], [-1.259, 5.341, 3.147], [-2.518, 2.67, 3.147], [-8.812, 8.902, 3.147], [-7.553, 9.792, 3.147], [-1.259, 1.78, 3.147], [0.0, 2.67, 3.147], [-3.776, 8.01, 4.405], [-3.776, 4.453, 4.406], [0.005, 3.559, 4.407], [-2.518, 3.562, 4.404], [1.263, 4.452, 4.406], [-7.551, 7.119, 4.406], [-5.038, 7.122, 4.404], [0.004, -0.0, 4.404], [-1.255, 4.449, 4.404], [-6.296, 8.013, 4.407], [-5.033, 3.559, 4.406], [-8.808, 8.01, 4.402], [-6.29, 5.341, 5.664], [0.008, 2.666, 5.663], [-2.517, 2.671, 5.661], [-3.773, 5.344, 5.662], [-1.254, 5.339, 5.664], [-5.032, 6.231, 5.662], [-7.547, 6.228, 5.662], [-7.55, 9.791, 5.66], [-6.29, 8.906, 5.662], [-1.256, 1.786, 5.663], [-2.512, 6.226, 5.661], [1.266, 1.78, 5.658], [-5.034, 3.578, 6.887], [-3.776, 7.989, 6.89], [-1.256, 4.427, 6.892], [-5.038, 7.143, 6.89], [0.004, 3.577, 6.891], [-2.52, 3.583, 6.888], [1.26, 4.434, 6.89], [-8.812, 7.992, 6.887], [-6.296, 7.995, 6.888], [-0.0, 0.021, 6.886], [-7.553, 7.14, 6.89], [-3.78, 4.433, 6.888], [-2.516, 6.538, 7.799], [-6.295, 5.027, 7.804], [-5.034, 6.544, 7.804], [-0.001, 2.972, 7.801], [-2.515, 2.983, 7.801], [-8.81, 8.589, 7.802], [-1.256, 5.022, 7.808], [-6.285, 8.597, 7.8], [-1.261, 1.47, 7.805], [-7.555, 10.105, 7.801], [-7.555, 6.543, 7.805], [-3.778, 5.029, 7.803], [-8.292, 9.598, 11.356], [-1.159, 1.884, 11.355], [-4.516, 4.258, 11.355], [-1.578, 4.851, 11.356], [-7.872, 6.631, 11.358], [-4.935, 7.225, 11.354], [-9.554, 7.814, 11.542], [-6.616, 8.407, 11.543], [0.098, 3.661, 11.542], [-2.84, 3.067, 11.543], [-6.196, 5.441, 11.543], [-3.26, 6.034, 11.542], [-8.296, 9.595, 13.55], [-1.162, 1.881, 13.55], [-7.877, 6.628, 13.552], [-1.582, 4.848, 13.552], [-4.52, 4.254, 13.552], [-4.938, 7.222, 13.552], [-6.615, 8.409, 13.527], [0.099, 3.662, 13.526], [-9.553, 7.815, 13.527], [-2.839, 3.068, 13.527], [-6.196, 5.442, 13.527], [-3.258, 6.035, 13.527], [-8.292, 9.596, 15.675], [-7.873, 6.629, 15.676], [-1.578, 4.849, 15.675], [-1.158, 1.882, 15.675], [-4.935, 7.223, 15.676], [-4.516, 4.256, 15.676], [0.098, 3.662, 15.634], [-9.553, 7.816, 15.635], [-3.259, 6.036, 15.635], [-2.839, 3.069, 15.634], [-6.616, 8.41, 15.635], [-6.196, 5.443, 15.635], [-9.55, 7.816, 17.784], [-6.612, 8.41, 17.784], [-2.836, 3.069, 17.784], [0.102, 3.662, 17.784], [-6.193, 5.442, 17.784], [-3.255, 6.036, 17.784], [-1.159, 1.882, 17.786], [-8.293, 9.597, 17.786], [-4.516, 4.256, 17.786], [-1.579, 4.849, 17.786], [-7.873, 6.63, 17.786], [-4.936, 7.223, 17.786], [-8.29, 9.597, 19.894], [-7.87, 6.63, 19.894], [-1.576, 4.85, 19.893], [-1.156, 1.883, 19.893], [-4.933, 7.224, 19.894], [-4.514, 4.257, 19.894], [0.1, 3.664, 19.936], [-9.551, 7.818, 19.936], [-3.257, 6.038, 19.936], [-2.837, 3.07, 19.936], [-6.614, 8.411, 19.937], [-6.194, 5.444, 19.936]]}, "structure_relaxed_in_r2scan": {"lattice_angstrom": [[2.518, 3.561, 0.0], [-10.071, 7.121, 0.0], [1.728, -2.495, 36.667]], "species": ["N", "N", "N", "N", "N", "N", "Ti", "Ti", "Ti", "Ti", "Ti", "Ti", "Ti", "Ti", "Ti", "Ti", "Ti", "Ti", "N", "N", "N", "N", "N", "N", "H", "H", "H", "H", "H", "H", "H", "H", "H", "H", "H", "H", "C", "C", "C", "C", "C", "C", "C", "C", "C", "C", "C", "C", "C", "C", "C", "C", "C", "C", "C", "C", "C", "C", "C", "C", "C", "C", "C", "C", "C", "C", "C", "C", "C", "C", "C", "C", "C", "C", "C", "C", "C", "C", "C", "C", "C", "C", "C", "C", "C", "C", "C", "C", "C", "C", "C", "C", "C", "C", "C", "C", "C", "C", "C", "C", "C", "C", "C", "C", "C", "C", "C", "C", "C", "C", "C", "C", "C", "C", "C", "C", "C", "C", "C", "C", "C", "C", "C", "C", "C", "C", "C", "C", "C", "C", "C", "C", "C", "C", "C", "C", "C", "C", "C", "C", "C", "C", "C", "C", "C", "C", "C", "C", "C", "C", "C", "C", "C", "C", "C", "C", "C", "C", "C", "C", "C", "C", "C", "C", "C", "C", "C", "C", "C", "C", "C", "C", "C", "C", "C", "C", "C", "C", "C", "C", "C", "C", "C", "C", "C", "C", "C", "C", "C", "C", "C", "C", "H", "H", "H", "H", "H", "H", "H", "H", "H", "H", "H", "H", "N", "N", "N", "N", "N", "N", "Ti", "Ti", "Ti", "Ti", "Ti", "Ti", "Ti", "Ti", "Ti", "Ti", "Ti", "Ti", "N", "N", "N", "N", "N", "N", "N", "N", "N", "N", "N", "N", "Ti", "Ti", "Ti", "Ti", "Ti", "Ti", "N", "N", "N", "N", "N", "N", "Ti", "Ti", "Ti", "Ti", "Ti", "Ti", "N", "N", "N", "N", "N", "N", "Ti", "Ti", "Ti", "Ti", "Ti", "Ti"], "cartesian_positions_angstrom": [[-1.628, 6.158, -14.68], [-1.208, 3.191, -14.68], [-4.985, 8.532, -14.68], [-4.565, 5.565, -14.68], [-7.922, 7.938, -14.68], [1.729, 3.784, -14.679], [-2.887, 4.378, -14.702], [-3.306, 7.345, -14.703], [-6.244, 6.751, -14.702], [0.051, 4.972, -14.702], [-6.664, 9.719, -14.702], [0.47, 2.004, -14.702], [-1.628, 6.159, -12.682], [-4.565, 5.565, -12.682], [-1.208, 3.192, -12.682], [-4.985, 8.531, -12.682], [-7.922, 7.938, -12.682], [1.729, 3.785, -12.681], [-2.887, 4.378, -12.524], [-6.244, 6.751, -12.524], [-6.663, 9.718, -12.522], [0.05, 4.972, -12.523], [-3.306, 7.345, -12.524], [0.47, 2.004, -12.522], [-1.253, 5.029, -9.075], [-2.517, 6.539, -9.072], [-3.775, 5.031, -9.072], [-6.29, 5.023, -9.076], [-2.514, 2.983, -9.079], [-1.26, 1.466, -9.076], [-5.036, 6.545, -9.074], [-7.553, 6.546, -9.075], [0.003, 2.982, -9.077], [-8.816, 8.587, -9.075], [-6.29, 8.587, -9.073], [-7.55, 10.107, -9.073], [1.257, 4.434, -8.158], [-1.257, 4.432, -8.16], [-3.778, 4.432, -8.158], [-5.036, 3.577, -8.158], [-5.038, 7.14, -8.158], [-2.518, 3.579, -8.162], [-3.777, 7.99, -8.159], [0.0, 3.577, -8.16], [-8.815, 7.994, -8.157], [-7.557, 7.139, -8.157], [-0.002, 0.019, -8.156], [-6.297, 7.991, -8.157], [-2.519, 6.227, -6.927], [-6.295, 5.344, -6.93], [-3.778, 5.346, -6.928], [-1.261, 1.785, -6.927], [-5.037, 6.228, -6.927], [-0.002, 2.667, -6.927], [-7.557, 9.788, -6.927], [1.256, 1.784, -6.926], [-2.52, 2.67, -6.929], [-7.555, 6.227, -6.926], [-6.297, 8.906, -6.928], [-1.26, 5.345, -6.929], [-5.035, 3.564, -5.665], [-5.038, 7.122, -5.664], [-3.774, 4.453, -5.665], [-7.555, 7.122, -5.664], [0.001, 3.562, -5.667], [-6.296, 4.45, -5.667], [-0.001, 0.001, -5.665], [-1.259, 0.889, -5.666], [-8.813, 8.01, -5.665], [-2.516, 3.563, -5.666], [-6.297, 8.01, -5.666], [-1.256, 4.451, -5.666], [-0.003, 2.672, -4.408], [-5.036, 6.23, -4.407], [-2.52, 2.672, -4.408], [-7.554, 6.23, -4.407], [-2.517, 6.231, -4.407], [-6.295, 5.341, -4.407], [-3.776, 5.342, -4.405], [-7.554, 9.791, -4.407], [-1.26, 5.341, -4.407], [-6.296, 8.902, -4.407], [1.256, 1.782, -4.407], [-1.262, 1.782, -4.408], [-7.553, 7.121, -3.147], [-6.294, 8.011, -3.147], [-2.518, 7.121, -3.147], [-3.777, 4.451, -3.147], [-5.036, 7.121, -3.147], [-3.777, 8.011, -3.147], [-2.518, 3.561, -3.147], [-1.259, 4.451, -3.147], [-7.553, 10.682, -3.147], [-8.812, 8.011, -3.147], [0.0, 3.561, -3.147], [-1.259, 0.89, -3.147], [-6.294, 8.902, -1.888], [-7.553, 6.231, -1.888], [-3.777, 5.341, -1.888], [-2.518, 6.231, -1.888], [-6.294, 5.341, -1.888], [-5.036, 6.231, -1.888], [-1.259, 5.341, -1.888], [-2.518, 2.67, -1.888], [-8.812, 8.902, -1.888], [-7.553, 9.792, -1.888], [-1.259, 1.78, -1.888], [0.0, 2.67, -1.888], [-7.553, 7.121, -0.629], [-6.294, 8.011, -0.629], [-2.518, 7.121, -0.629], [-3.777, 4.451, -0.629], [-5.036, 7.121, -0.629], [-3.777, 8.011, -0.629], [-2.518, 3.561, -0.629], [-1.259, 4.451, -0.629], [-7.553, 10.682, -0.629], [-8.812, 8.011, -0.629], [0.0, 3.561, -0.629], [1.259, 4.451, -0.629], [-6.294, 8.902, 0.629], [-7.553, 6.231, 0.629], [-3.777, 5.341, 0.629], [-2.518, 6.231, 0.629], [-6.294, 5.341, 0.629], [-5.036, 6.231, 0.629], [-1.259, 5.341, 0.629], [-2.518, 2.67, 0.629], [-8.812, 8.902, 0.629], [-7.553, 9.792, 0.629], [-1.259, 1.78, 0.629], [0.0, 2.67, 0.629], [-7.553, 7.121, 1.888], [-6.294, 8.011, 1.888], [-2.518, 7.121, 1.888], [-3.777, 4.451, 1.888], [-5.036, 7.121, 1.888], [-3.777, 8.011, 1.888], [-2.518, 3.561, 1.888], [-1.259, 4.451, 1.888], [-7.553, 10.682, 1.888], [-8.812, 8.011, 1.888], [0.0, 3.561, 1.888], [1.259, 4.451, 1.888], [-6.294, 8.902, 3.147], [-7.553, 6.231, 3.147], [-3.777, 5.341, 3.147], [-2.518, 6.231, 3.147], [-6.294, 5.341, 3.147], [-5.036, 6.231, 3.147], [-1.259, 5.341, 3.147], [-2.518, 2.67, 3.147], [-8.812, 8.902, 3.147], [-7.553, 9.792, 3.147], [-1.259, 1.78, 3.147], [0.0, 2.67, 3.147], [-3.779, 8.01, 4.406], [-3.776, 4.451, 4.407], [-0.003, 3.559, 4.407], [-2.518, 3.56, 4.407], [1.256, 4.449, 4.405], [-7.551, 7.119, 4.408], [-5.038, 7.119, 4.408], [0.001, 0.002, 4.405], [-1.26, 4.452, 4.407], [-6.294, 8.013, 4.408], [-5.036, 3.561, 4.406], [-8.808, 8.011, 4.406], [-6.294, 5.342, 5.672], [0.001, 2.666, 5.671], [-2.517, 2.666, 5.671], [-3.777, 5.345, 5.672], [-1.259, 5.344, 5.672], [-5.037, 6.228, 5.674], [-7.552, 6.227, 5.673], [-7.552, 9.789, 5.669], [-6.294, 8.904, 5.674], [-1.258, 1.782, 5.67], [-2.518, 6.228, 5.671], [1.26, 1.782, 5.67], [-5.04, 3.579, 6.904], [-3.779, 7.995, 6.907], [-1.26, 4.432, 6.903], [-5.035, 7.138, 6.907], [0.0, 3.583, 6.901], [-2.521, 3.582, 6.901], [1.263, 4.431, 6.902], [-8.807, 7.991, 6.902], [-6.292, 7.992, 6.907], [0.004, 0.017, 6.902], [-7.549, 7.136, 6.907], [-3.781, 4.433, 6.904], [-2.52, 6.546, 7.822], [-6.298, 5.03, 7.824], [-5.034, 6.546, 7.825], [-0.001, 2.988, 7.818], [-2.519, 2.988, 7.819], [-8.802, 8.584, 7.821], [-1.259, 5.024, 7.821], [-6.288, 8.587, 7.824], [-1.254, 1.464, 7.819], [-7.549, 10.105, 7.819], [-7.548, 6.542, 7.823], [-3.78, 5.026, 7.822], [-8.292, 9.598, 11.342], [-1.158, 1.884, 11.342], [-4.515, 4.258, 11.343], [-1.578, 4.851, 11.342], [-7.872, 6.631, 11.342], [-4.935, 7.224, 11.343], [-9.55, 7.818, 11.5], [-6.613, 8.411, 11.501], [0.101, 3.664, 11.5], [-2.836, 3.071, 11.501], [-6.194, 5.444, 11.501], [-3.256, 6.038, 11.501], [-8.292, 9.598, 13.522], [-1.158, 1.884, 13.522], [-7.872, 6.631, 13.522], [-1.578, 4.851, 13.522], [-4.515, 4.257, 13.522], [-4.935, 7.225, 13.522], [-6.613, 8.411, 13.5], [0.101, 3.664, 13.5], [-9.551, 7.818, 13.5], [-2.836, 3.071, 13.5], [-6.194, 5.444, 13.5], [-3.256, 6.038, 13.5], [-8.292, 9.599, 15.63], [-7.872, 6.632, 15.63], [-1.578, 4.851, 15.63], [-1.158, 1.884, 15.63], [-4.935, 7.225, 15.631], [-4.515, 4.258, 15.63], [0.101, 3.664, 15.63], [-9.55, 7.818, 15.63], [-3.256, 6.038, 15.63], [-2.836, 3.071, 15.63], [-6.613, 8.412, 15.63], [-6.194, 5.444, 15.63], [-9.551, 7.818, 17.745], [-6.613, 8.411, 17.745], [-2.837, 3.07, 17.744], [0.101, 3.664, 17.744], [-6.194, 5.444, 17.745], [-3.256, 6.038, 17.745], [-1.158, 1.884, 17.744], [-8.292, 9.598, 17.745], [-4.515, 4.257, 17.745], [-1.578, 4.85, 17.745], [-7.872, 6.631, 17.745], [-4.935, 7.224, 17.745], [-8.292, 9.598, 19.858], [-7.872, 6.631, 19.859], [-1.578, 4.851, 19.858], [-1.158, 1.884, 19.858], [-4.935, 7.225, 19.859], [-4.515, 4.258, 19.858], [0.101, 3.664, 19.859], [-9.55, 7.818, 19.859], [-3.256, 6.038, 19.859], [-2.836, 3.071, 19.859], [-6.613, 8.412, 19.859], [-6.194, 5.444, 19.859]]}}], "notes_on_the_results": {"notes": ["the relaxation of cell 1 stopped before it had settled, so those values aren't a fully relaxed interface's"]}, "run_times": ["structure search with the learned potential PET-MAD, 7 runs (134 to 288 atoms): 977 to 1,939 s each on 16 vCPUs (AMD EPYC, Intel Xeon).", "r²SCAN relaxation in our DFT code, 2 runs (264 to 288 atoms): 1,225 to 1,583 s each on 16 vCPUs (Intel Xeon).", "r²SCAN single point in our DFT code, 2 runs (264 to 288 atoms): 398 to 1,682 s each on 16 vCPUs (AMD EPYC, Intel Xeon)."]}